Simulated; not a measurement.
{"formula": "DyPdTl", "space_group": "P-62m", "property": "electric field gradients and quadrupole couplings", "method": {"name": "r²SCAN", "program": "our DFT code", "known_error": "In our tests on 74 crystals, 83 quadrupole couplings of various elements lay typically 10% from the measured ones, and within 25% four times in five, though small ones can be far off."}, "notes": ["The gradients are for atoms at rest. Vzz is the tensor's principal value of largest size. A coupling is the size of eQVzz/h, for the isotope's tabulated quadrupole moment Q (Stone, IAEA, INDC(NDS)-0833, 2021). A site's number counts its element's sites in the structure's order.", "Spin–orbit coupling is left out, which can move the gradients at and beside Tl. In our tests it moved some heavy elements' by next to nothing, and Bi's in Bi₂Se₃ by over half.", "We haven't compared a gradient at Tl with measurement, so the known error doesn't cover it.", "In our tests on five metals of lanthanides with 4f in the core, each relaxed in both codes, our DFT code's and VASP's gradients at atoms other than the lanthanide and Pt differed by up to a quarter, and small ones and their asymmetries by more.", "Any hyperfine field from the 4f moments of Dy is left out.", "The remaining notes are on the crystal's structure and ground state.", "Dy is calculated as trivalent, with its 4f electrons held in the core, so their moment and levels are left out. Its PAW file is pslibrary's, regenerated with an added f projector that was set by agreement with VASP.", "The ground state's values with spin–orbit coupling are our DFT code's without it, plus the changes that VASP finds in r²SCAN, since our DFT code can't add it with our PAW files that hold 4f electrons in the core."], "caution": "Some of these results are doubtful; see the notes after them.", "structure": {"cell": {"a": 7.791, "c": 3.755}, "sites": [["Dy", "3f", 0.4027, 0, 0], ["Pd", "1a", 0, 0, 0], ["Pd", "2d", "1/3", "2/3", 0.5], ["Tl", "3g", 0.7319, 0, 0.5]], "relaxed_in": "r²SCAN", "starting_structure": "a measured one from the Crystallography Open Database"}, "values": {"sites": {"Dy": {"Vzz_1e21_V_per_m2": null}, "Pd1": {"Vzz_1e21_V_per_m2": 3.63, "asymmetry": 0.0, "Vzz_axis": "along c", "isotope": "105Pd", "quadrupole_coupling_size_MHz": 57.9, "highest_NQR_line_MHz": 17.4}, "Pd2": {"Vzz_1e21_V_per_m2": 14.3, "asymmetry": 0.0, "Vzz_axis": "along c", "isotope": "105Pd", "quadrupole_coupling_size_MHz": 229, "highest_NQR_line_MHz": 68.6}, "Tl": {"Vzz_1e21_V_per_m2": -18.7, "asymmetry": 0.34}}}, "ground_state": {"method": "r²SCAN", "program": "our DFT code", "energy_above_hull_meV_per_atom": 0, "magnetic_order_without_4f_moments": "none"}, "notes_on_the_results": {"notes": ["In 10²¹ V/m², Vzz comes out as +4.55 (asymmetry 0.23) at Dy. That isn't given as a value, since the 4f electrons are frozen as a round shell, which leaves out their own gradient.", "By Löwdin's projections, Pd1's d orbitals hold 9.32 electrons, and dxy + dx²−y² − (dxz + dyz)/2 − dz² is +0.02, with z along the axis of Vzz; Pd2's d orbitals hold 9.31 electrons, and dxy + dx²−y² − (dxz + dyz)/2 − dz² is −0.01, with z along the axis of Vzz. These counts move charge from anions to cations, so they compare only between sites with like neighbours, and to about 0.03 electron. A positive imbalance makes Vzz more positive, but uneven p orbitals, which aren't counted, often outweigh it.", "The gradient at Pd1 and Pd2 is what is left of large parts that cancel. In our repeats of gradients over 0.3 × 10²¹ V/m² that passed our other checks, our DFT code's and VASP's sizes differed by over a quarter at 3 of 36 sites of Pd and 12 of 55 of Pt.", "At Tl, a coarser mesh of k-points may change the gradient by up to a quarter, or by 0.04 × 10²¹ V/m² where it is small.", "The remaining notes are on the crystal's structure and ground state.", "Learned potentials relaxed some other structures of this formula and put them higher, and DFT didn't calculate them, so one may still be lower."]}, "run_times": {"this_property": ["Our DFT code, r²SCAN single point with electric field gradients (9 atoms, 2,662 k-points): 32 s on 16 vCPUs (AMD EPYC).", "Our DFT code, r²SCAN single point with electric field gradients (9 atoms, 1,088 k-points): 41 s on 4 vCPUs (AMD EPYC).", "Our DFT code, r²SCAN single point (9 atoms, 637 k-points): 45 s on 4 vCPUs (AMD EPYC).", "Together these used 14 vCPU-minutes."]}}